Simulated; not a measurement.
{"formula": "AgIn3Te4", "space_group": "P-4m2", "property": "electronic permittivity and Born charges", "method": {"name": "HSE06 perturbation theory, with the ions held, on the structure from r²SCAN+rVV10", "program": "dft", "known_error": "In our tests of HSE06 on 19 crystals without moments, the electronic permittivity was typically 2% from the measured one, and at worst 35% too low."}, "notes": ["The indices and the reflectance, at normal incidence, hold well below the gap and above the vibrations, and the polarisability is by Clausius and Mossotti's relation. A single permittivity is a mean over directions, and the single index and the reflectance follow from the mean electronic permittivity. The principal indices are listed lowest first, and the birefringence is their spread.", "Tensors have x along a and y in the plane of a and b, and a Born tensor is that of the atom at its site's listed position, with a row for each direction of the field. An element's sites are numbered in the structure's order.", "The structure's stability wasn't tested in HSE06.", "The remaining notes are on the crystal's structure and ground state.", "r²SCAN+rVV10 puts Cu's and Ag's filled d levels too high, so such a compound's gap is typically 0.6 to 1.1 eV too narrow, and can close.", "With spin–orbit coupling a gap in r²SCAN+rVV10 is usually too narrow, so it needn't be nearer the real one than the gap without."], "caution": "Some of these results are doubtful; see the notes after them.", "structure": {"cell": {"a": 4.473, "c": 14.906}, "sites": [["Ag", "1a", 0, 0, 0], ["In", "1d", 0, 0, 0.5], ["In", "2f", 0.5, 0.5, 0.2228], ["Te", "2g", 0, 0.5, 0.1083], ["Te", "2g", 0, 0.5, 0.6628]], "relaxed_in": "r²SCAN+rVV10", "starting_structure": "a calculated one from the Alexandria database"}, "values": {"electronic_permittivity": 8.7, "refractive_index": 2.95, "principal_refractive_indices": [2.808, 2.808, 3.216], "birefringence": 0.409, "reflectance_below_the_gap": 0.244, "electronic_polarisability_Å3_per_formula_unit": 51.2, "electronic_permittivity_tensor": [[7.88, 0, 0], [0, 7.88, 0], [0, 0, 10.3]], "born_charges_e": [{"site": "Ag", "mean": 1.12, "tensor": [[1.0, 0, 0], [0, 1.0, 0], [0, 0, 1.36]]}, {"site": "In1", "mean": 1.86, "tensor": [[0.79, 0, 0], [0, 0.79, 0], [0, 0, 3.99]]}, {"site": "In2", "mean": 2.76, "tensor": [[2.89, 0, 0], [0, 2.86, 0], [0, 0, 2.53]]}, {"site": "Te1", "mean": -1.99, "tensor": [[-2.76, 0, 0], [0, -1.19, 0], [0, 0, -2.03]]}, {"site": "Te2", "mean": -2.26, "tensor": [[-2.43, 0, 0], [0, -1.17, 0], [0, 0, -3.18]]}]}, "ground_state": {"method": "r²SCAN+rVV10", "program": "dft", "energy_above_hull_meV_per_atom": 134, "magnetic_order": "none"}, "notes_on_the_results": {"notes": ["The DFT code puts the error of ε∞ from its k-points at 0.39, or 4.5% of its mean, which is within the 5% that we allow.", "Where the gap without exact exchange is narrow or closed, as it is here, HSE06's electronic permittivity can be far off.", "Spin–orbit coupling closes the gap in r²SCAN+rVV10, so these values, which leave it out, may be far off."]}, "run_times": {"this_property": ["HSE06 single point (8 atoms, 32 k-points): 13 s on 16 vCPUs (Intel Xeon).", "HSE06 DFPT permittivity and Born charges with their ground state (8 atoms, 32 k-points, 1,536-point k-mesh for the field's response in a reduced basis, 9-point k-mesh for the exact exchange in that response): 31 min on 32 vCPUs (Intel Xeon).", "Together these used 16 vCPU-hours."]}}